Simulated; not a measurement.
{"material": "amorphous Si₀.₇B₀.₃O₀.₄₁N₀.₉₆ on 4H-SiC", "family": "amorphous insulators on GaN and silicon carbide", "design": {"channel": "4H-SiC", "host": "Si", "guest": "B", "share": 0.3, "nitrogen": 0.7}, "what": "one periodic stack of amorphous Si₀.₇B₀.₃O₀.₄₁N₀.₉₆ and 4H-SiC(0001), with two interfaces", "formula": "B16C120H24N58O25Si158", "method": "Quenched from the melt with the learned potential PET-MAD, and partly relaxed in r²SCAN with the channel's inner planes held. The barriers use this stack's line-up, HSE06 edges for the channel, and dielectric-dependent PBE0 edges for the vibrating glass. The channel is two mirrored halves, whose backs are capped with hydrogen and face each other across a gap.", "check_against_measurements": {"summary": "Barriers for holes were compared with 18 photoemission values from three groups, mostly of simple oxides on GaN. A change of insulator within one group's values was 0.63 eV off, against 1.03 eV for predicting no change, but among the metal oxides alone it was hardly better than predicting no change. Barriers for electrons failed the same check (1.6 eV off, no better than no change), and oxynitrides, the interface's own dipole and the other properties are unchecked.", "properties": {"barrier for holes": {"bar": "missed, with an error in a change of 0.63 eV, where 0.5 was allowed and predicting no change gives 1.03", "least_change_taken_as_resolved": "0.65 eV"}}, "failed": {"barrier for electrons": "an error in a change of 1.63 eV, against a bar of 0.50 and 1.60 for predicting no change"}}, "known_limit": "Against 12 measured cases on GaN and SiC, ten of this method's conduction edges were within about 0.8 eV, as often high as low. MgO's was about 3 eV too low, and that of an oxide of Al and Ti 1.5 eV too high. So a change in the barrier for electrons between insulators was no better than predicting none.", "caveats": ["By our own rule, a cell is partly crystallised if its cations' strongest Bragg peak is over half a perfect crystal's. Glassy ones have 0.15 to 0.4 of it, and some lie between.", "The hybrid's gaps of these glasses can miss those of real films by about 2 eV either way. Silica's is 9.9 eV against a measured 8.9 (Afanas'ev and Stesmans, 2000), and MgO's barriers on GaN are 2.3 eV for holes and 0.1 for electrons, against a measured 1.2 and 2.8 (Supardan and colleagues, 2019)."], "quench_ps": 13.8, "partly_crystallised": false, "strongest_bragg_peak_of_the_cations": 0.196, "barriers_ev": {"electrons": 1.763, "holes": 1.007}, "r2scan_gap_at_one_k_point_ev": 2.318, "largest_force_left_ev_angstrom": 0.112, "structure_from_learned_potential": {"lattice_angstrom": [[9.228, 5.328, 0.0], [-9.228, 5.328, 0.0], [0.0, 0.0, 45.857]], "sites_fractional": [["Si", 0.9934, 0.4907, 0.6001], ["Si", 0.1642, 0.8327, 0.5958], ["Si", 0.0106, 0.0095, 0.6002], ["Si", 0.169, 0.3359, 0.5974], ["Si", 0.334, 0.6686, 0.5963], ["Si", 0.3403, 0.167, 0.5972], ["Si", 0.4965, 0.5008, 0.5975], ["Si", 0.672, 0.832, 0.5982], ["Si", 0.4964, 0.9952, 0.5982], ["Si", 0.668, 0.3291, 0.5983], ["Si", 0.8282, 0.6639, 0.5977], ["Si", 0.834, 0.1645, 0.5965], ["C", 0.1612, 0.6623, 0.5852], ["C", 0.3331, 0.9975, 0.5826], ["C", 0.1728, 0.1704, 0.5841], ["C", 0.3323, 0.5012, 0.5829], ["C", 0.5039, 0.8344, 0.5843], ["C", 0.504, 0.3357, 0.5849], ["C", 0.6644, 0.6643, 0.5833], ["C", 0.839, 0.0006, 0.5851], ["C", 0.6648, 0.1623, 0.5837], ["C", 0.8332, 0.4986, 0.5851], ["C", 0.9968, 0.8348, 0.585], ["C", 0.0005, 0.3324, 0.5838], ["Si", 0.1648, 0.6651, 0.5431], ["Si", 0.3336, 0.9997, 0.5422], ["Si", 0.1675, 0.1671, 0.5429], ["Si", 0.3331, 0.5001, 0.5423], ["Si", 0.5012, 0.834, 0.5429], ["Si", 0.5009, 0.3338, 0.543], ["Si", 0.6659, 0.6661, 0.5425], ["Si", 0.8348, 0.0001, 0.5432], ["Si", 0.6658, 0.1655, 0.5427], ["Si", 0.8334, 0.4995, 0.5432], ["Si", 0.999, 0.8343, 0.5431], ["Si", 0.0003, 0.3337, 0.5427], ["C", 0.1667, 0.5, 0.5291], ["C", 0.3333, 0.8333, 0.5291], ["C", 0.1667, 1.0, 0.5291], ["C", 0.3333, 0.3333, 0.5291], ["C", 0.5, 0.6667, 0.5291], ["C", 0.5, 0.1667, 0.5291], ["C", 0.6667, 0.5, 0.5291], ["C", 0.8333, 0.8333, 0.5291], ["C", 0.6667, 1.0, 0.5291], ["C", 0.8333, 0.3333, 0.5291], ["C", 0.0, 0.6667, 0.5291], ["C", 0.0, 0.1667, 0.5291], ["Si", 0.1667, 0.5, 0.4878], ["Si", 0.3333, 0.8333, 0.4878], ["Si", 0.1667, 1.0, 0.4878], ["Si", 0.3333, 0.3333, 0.4878], ["Si", 0.5, 0.6667, 0.4878], ["Si", 0.5, 0.1667, 0.4878], ["Si", 0.6667, 0.5, 0.4878], ["Si", 0.8333, 0.8333, 0.4878], ["Si", 0.6667, 1.0, 0.4878], ["Si", 0.8333, 0.3333, 0.4878], ["Si", 0.0, 0.6667, 0.4878], ["Si", 0.0, 0.1667, 0.4878], ["C", 0.1667, 0.6667, 0.474], ["C", 0.3333, 0.0, 0.474], ["C", 0.1667, 0.1667, 0.474], ["C", 0.3333, 0.5, 0.474], ["C", 0.5, 0.8333, 0.474], ["C", 0.5, 0.3333, 0.474], ["C", 0.6667, 0.6667, 0.474], ["C", 0.8333, 0.0, 0.474], ["C", 0.6667, 0.1667, 0.474], ["C", 0.8333, 0.5, 0.474], ["C", 0.0, 0.8333, 0.474], ["C", 0.0, 0.3333, 0.474], ["Si", 0.1667, 0.6667, 0.4329], ["Si", 0.3333, 0.0, 0.4329], ["Si", 0.1667, 0.1667, 0.4329], ["Si", 0.3333, 0.5, 0.4329], ["Si", 0.5, 0.8333, 0.4329], ["Si", 0.5, 0.3333, 0.4329], ["Si", 0.6667, 0.6667, 0.4329], ["Si", 0.8333, 0.0, 0.4329], ["Si", 0.6667, 0.1667, 0.4329], ["Si", 0.8333, 0.5, 0.4329], ["Si", 0.0, 0.8333, 0.4329], ["Si", 0.0, 0.3333, 0.4329], ["C", 1.0, 0.5, 0.4193], ["C", 0.1667, 0.8333, 0.4193], ["C", 0.0, 0.0, 0.4193], ["C", 0.1667, 0.3333, 0.4193], ["C", 0.3333, 0.6667, 0.4193], ["C", 0.3333, 0.1667, 0.4193], ["C", 0.5, 0.5, 0.4193], ["C", 0.6667, 0.8333, 0.4193], ["C", 0.5, 1.0, 0.4193], ["C", 0.6667, 0.3333, 0.4193], ["C", 0.8333, 0.6667, 0.4193], ["C", 0.8333, 0.1667, 0.4193], ["Si", 1.0, 0.5, 0.378], ["Si", 0.1667, 0.8333, 0.378], ["Si", 0.0, 0.0, 0.378], ["Si", 0.1667, 0.3333, 0.378], ["Si", 0.3333, 0.6667, 0.378], ["Si", 0.3333, 0.1667, 0.378], ["Si", 0.5, 0.5, 0.378], ["Si", 0.6667, 0.8333, 0.378], ["Si", 0.5, 1.0, 0.378], ["Si", 0.6667, 0.3333, 0.378], ["Si", 0.8333, 0.6667, 0.378], ["Si", 0.8333, 0.1667, 0.378], ["C", 0.1667, 0.6667, 0.3642], ["C", 0.3333, 0.0, 0.3642], ["C", 0.1667, 0.1667, 0.3642], ["C", 0.3333, 0.5, 0.3642], ["C", 0.5, 0.8333, 0.3642], ["C", 0.5, 0.3333, 0.3642], ["C", 0.6667, 0.6667, 0.3642], ["C", 0.8333, 0.0, 0.3642], ["C", 0.6667, 0.1667, 0.3642], ["C", 0.8333, 0.5, 0.3642], ["C", 0.0, 0.8333, 0.3642], ["C", 0.0, 0.3333, 0.3642], ["H", 0.1667, 0.6667, 0.3409], ["H", 0.3333, 0.0, 0.3409], ["H", 0.1667, 0.1667, 0.3409], ["H", 0.3333, 0.5, 0.3409], ["H", 0.5, 0.8333, 0.3409], ["H", 0.5, 0.3333, 0.3409], ["H", 0.6667, 0.6667, 0.3409], ["H", 0.8333, 0.0, 0.3409], ["H", 0.6667, 0.1667, 0.3409], ["H", 0.8333, 0.5, 0.3409], ["H", 0.0, 0.8333, 0.3409], ["H", 0.0, 0.3333, 0.3409], ["Si", 0.993, 0.4967, 0.0016], ["Si", 0.1559, 0.8243, 0.0002], ["Si", 0.0086, 0.0051, 0.9988], ["Si", 0.1572, 0.329, 0.9994], ["Si", 0.335, 0.6784, 0.9995], ["Si", 0.3418, 0.1775, 0.0009], ["Si", 0.5028, 0.5099, 0.0013], ["Si", 0.6705, 0.8469, 0.9991], ["Si", 0.4916, 0.0071, 0.999], ["Si", 0.6693, 0.342, 0.0009], ["Si", 0.8304, 0.6747, 0.999], ["Si", 0.8237, 0.1673, 0.9995], ["C", 0.1634, 0.6638, 0.0142], ["C", 0.3248, 0.9998, 0.0132], ["C", 0.1704, 0.1714, 0.0135], ["C", 0.3289, 0.5034, 0.0113], ["C", 0.5024, 0.8438, 0.0128], ["C", 0.5042, 0.3436, 0.0151], ["C", 0.6669, 0.6779, 0.0138], ["C", 0.8386, 0.0078, 0.0122], ["C", 0.6604, 0.1702, 0.0138], ["C", 0.8331, 0.5086, 0.014], ["C", 0.9972, 0.8362, 0.0137], ["C", 0.9935, 0.3311, 0.0141], ["Si", 0.1662, 0.666, 0.0551], ["Si", 0.3317, 0.9997, 0.0547], ["Si", 0.1672, 0.1671, 0.0548], ["Si", 0.332, 0.5004, 0.0541], ["Si", 0.5007, 0.8355, 0.0545], ["Si", 0.501, 0.3351, 0.0555], ["Si", 0.6672, 0.6691, 0.0549], ["Si", 0.8345, 0.0014, 0.0543], ["Si", 0.6652, 0.1669, 0.0549], ["Si", 0.8332, 0.502, 0.0551], ["Si", 0.9994, 0.8339, 0.0548], ["Si", 0.9988, 0.3324, 0.0551], ["C", 0.1667, 0.5, 0.0685], ["C", 0.3333, 0.8333, 0.0685], ["C", 0.1667, 1.0, 0.0685], ["C", 0.3333, 0.3333, 0.0685], ["C", 0.5, 0.6667, 0.0685], ["C", 0.5, 0.1667, 0.0685], ["C", 0.6667, 0.5, 0.0685], ["C", 0.8333, 0.8333, 0.0685], ["C", 0.6667, 1.0, 0.0685], ["C", 0.8333, 0.3333, 0.0685], ["C", 0.0, 0.6667, 0.0685], ["C", 0.0, 0.1667, 0.0685], ["Si", 0.1667, 0.5, 0.1098], ["Si", 0.3333, 0.8333, 0.1098], ["Si", 0.1667, 1.0, 0.1098], ["Si", 0.3333, 0.3333, 0.1098], ["Si", 0.5, 0.6667, 0.1098], ["Si", 0.5, 0.1667, 0.1098], ["Si", 0.6667, 0.5, 0.1098], ["Si", 0.8333, 0.8333, 0.1098], ["Si", 0.6667, 1.0, 0.1098], ["Si", 0.8333, 0.3333, 0.1098], ["Si", 0.0, 0.6667, 0.1098], ["Si", 0.0, 0.1667, 0.1098], ["C", 0.1667, 0.6667, 0.1236], ["C", 0.3333, 0.0, 0.1236], ["C", 0.1667, 0.1667, 0.1236], ["C", 0.3333, 0.5, 0.1236], ["C", 0.5, 0.8333, 0.1236], ["C", 0.5, 0.3333, 0.1236], ["C", 0.6667, 0.6667, 0.1236], ["C", 0.8333, 0.0, 0.1236], ["C", 0.6667, 0.1667, 0.1236], ["C", 0.8333, 0.5, 0.1236], ["C", 0.0, 0.8333, 0.1236], ["C", 0.0, 0.3333, 0.1236], ["Si", 0.1667, 0.6667, 0.1647], ["Si", 0.3333, 0.0, 0.1647], ["Si", 0.1667, 0.1667, 0.1647], ["Si", 0.3333, 0.5, 0.1647], ["Si", 0.5, 0.8333, 0.1647], ["Si", 0.5, 0.3333, 0.1647], ["Si", 0.6667, 0.6667, 0.1647], ["Si", 0.8333, 0.0, 0.1647], ["Si", 0.6667, 0.1667, 0.1647], ["Si", 0.8333, 0.5, 0.1647], ["Si", 0.0, 0.8333, 0.1647], ["Si", 0.0, 0.3333, 0.1647], ["C", 1.0, 0.5, 0.1783], ["C", 0.1667, 0.8333, 0.1783], ["C", 0.0, 0.0, 0.1783], ["C", 0.1667, 0.3333, 0.1783], ["C", 0.3333, 0.6667, 0.1783], ["C", 0.3333, 0.1667, 0.1783], ["C", 0.5, 0.5, 0.1783], ["C", 0.6667, 0.8333, 0.1783], ["C", 0.5, 1.0, 0.1783], ["C", 0.6667, 0.3333, 0.1783], ["C", 0.8333, 0.6667, 0.1783], ["C", 0.8333, 0.1667, 0.1783], ["Si", 1.0, 0.5, 0.2196], ["Si", 0.1667, 0.8333, 0.2196], ["Si", 0.0, 0.0, 0.2196], ["Si", 0.1667, 0.3333, 0.2196], ["Si", 0.3333, 0.6667, 0.2196], ["Si", 0.3333, 0.1667, 0.2196], ["Si", 0.5, 0.5, 0.2196], ["Si", 0.6667, 0.8333, 0.2196], ["Si", 0.5, 1.0, 0.2196], ["Si", 0.6667, 0.3333, 0.2196], ["Si", 0.8333, 0.6667, 0.2196], ["Si", 0.8333, 0.1667, 0.2196], ["C", 0.1667, 0.6667, 0.2334], ["C", 0.3333, 0.0, 0.2334], ["C", 0.1667, 0.1667, 0.2334], ["C", 0.3333, 0.5, 0.2334], ["C", 0.5, 0.8333, 0.2334], ["C", 0.5, 0.3333, 0.2334], ["C", 0.6667, 0.6667, 0.2334], ["C", 0.8333, 0.0, 0.2334], ["C", 0.6667, 0.1667, 0.2334], ["C", 0.8333, 0.5, 0.2334], ["C", 0.0, 0.8333, 0.2334], ["C", 0.0, 0.3333, 0.2334], ["H", 0.1667, 0.6667, 0.2567], ["H", 0.3333, 0.0, 0.2567], ["H", 0.1667, 0.1667, 0.2567], ["H", 0.3333, 0.5, 0.2567], ["H", 0.5, 0.8333, 0.2567], ["H", 0.5, 0.3333, 0.2567], ["H", 0.6667, 0.6667, 0.2567], ["H", 0.8333, 0.0, 0.2567], ["H", 0.6667, 0.1667, 0.2567], ["H", 0.8333, 0.5, 0.2567], ["H", 0.0, 0.8333, 0.2567], ["H", 0.0, 0.3333, 0.2567], ["N", 0.0298, 0.8131, 0.9101], ["N", 0.7914, 0.4499, 0.8295], ["N", 0.0677, 0.1477, 0.8355], ["N", 0.682, 0.6079, 0.8069], ["Si", 0.0735, 0.1571, 0.9406], ["N", 0.6933, 0.8162, 0.6348], ["Si", 0.1324, 0.2107, 0.6586], ["N", 0.7895, 0.1619, 0.9619], ["N", 0.0354, 0.0008, 0.9603], ["O", 0.8704, 0.9385, 0.7349], ["B", 0.583, 0.4995, 0.7866], ["Si", 0.6729, 0.763, 0.8104], ["N", 0.0146, 0.4074, 0.8233], ["N", 0.6934, 0.7046, 0.6782], ["Si", 0.0176, 0.4882, 0.8933], ["Si", 0.1201, 0.5719, 0.802], ["Si", 0.4187, 0.8167, 0.8189], ["O", 0.2064, 0.2047, 0.7898], ["Si", 0.3468, 0.233, 0.9053], ["N", 0.3386, 0.6695, 0.6336], ["N", 0.1512, 0.0483, 0.7334], ["N", 0.0539, 0.3565, 0.8786], ["B", 0.6294, 0.6278, 0.7042], ["O", 0.6377, 0.1574, 0.7825], ["N", 0.5349, 0.5216, 0.9642], ["B", 0.9053, 0.6328, 0.7027], ["N", 0.2637, 0.9234, 0.8678], ["B", 0.3909, 0.861, 0.9474], ["N", 0.4506, 0.0018, 0.9608], ["N", 0.5412, 0.1933, 0.687], ["Si", 0.9956, 0.8272, 0.9474], ["N", 0.9173, 0.1032, 0.9198], ["B", 0.1921, 0.2319, 0.8172], ["O", 0.4745, 0.5065, 0.6333], ["N", 0.3469, 0.6899, 0.736], ["O", 0.6243, 0.6693, 0.9142], ["N", 0.5482, 0.4672, 0.7076], ["Si", 0.9922, 0.8872, 0.7397], ["O", 0.6226, 0.7091, 0.7274], ["N", 0.3932, 0.2091, 0.9645], ["N", 0.0628, 0.0447, 0.6382], ["Si", 0.903, 0.22, 0.8959], ["Si", 0.2281, 0.9079, 0.9043], ["N", 0.0141, 0.5982, 0.7806], ["N", 0.354, 0.1497, 0.6346], ["Si", 0.6631, 0.689, 0.9489], ["N", 0.1845, 0.3544, 0.6354], ["N", 0.0252, 0.6357, 0.874], ["N", 0.9777, 0.8234, 0.7733], ["N", 0.4849, 0.6969, 0.8176], ["B", 0.8888, 0.4136, 0.8272], ["Si", 0.3265, 0.2977, 0.7634], ["B", 0.7287, 0.4977, 0.8085], ["O", 0.2052, 0.2357, 0.9174], ["N", 0.7898, 0.8858, 0.8336], ["O", 0.636, 0.975, 0.9106], ["N", 0.6834, 0.3552, 0.9623], ["Si", 0.1349, 0.7777, 0.8486], ["Si", 0.3542, 0.687, 0.7003], ["N", 0.6668, 0.2973, 0.6359], ["O", 0.5189, 0.0997, 0.8807], ["N", 0.3361, 0.7179, 0.9631], ["N", 0.4022, 0.1877, 0.7573], ["Si", 0.3831, 0.8211, 0.6554], ["Si", 0.6548, 0.1535, 0.709], ["B", 0.3907, 0.0893, 0.9482], ["B", 0.2924, 0.0581, 0.7419], ["B", 0.938, 0.6843, 0.8918], ["O", 0.3329, 0.2542, 0.8699], ["N", 0.341, 0.5323, 0.6846], ["O", 0.232, 0.5273, 0.7884], ["B", 0.4166, 0.987, 0.8636], ["O", 0.7849, 0.985, 0.6864], ["N", 0.2463, 0.7483, 0.6826], ["N", 0.4967, 0.9272, 0.8489], ["O", 0.7912, 0.1322, 0.8689], ["N", 0.826, 0.7009, 0.9604], ["B", 0.8725, 0.1299, 0.6865], ["N", 0.0242, 0.1829, 0.6892], ["O", 0.7888, 0.5979, 0.8905], ["N", 0.2738, 0.2476, 0.6826], ["N", 0.2788, 0.3868, 0.8325], ["N", 0.4792, 0.9863, 0.637], ["N", 0.8037, 0.2186, 0.6851], ["B", 0.9964, 0.7105, 0.7768], ["Si", 0.6997, 0.8677, 0.7436], ["Si", 0.823, 0.3331, 0.9485], ["N", 0.518, 0.3743, 0.9139], ["N", 0.1118, 0.7766, 0.9635], ["O", 0.9669, 0.463, 0.9662], ["Si", 0.1528, 0.182, 0.7121], ["O", 0.6872, 0.8418, 0.7783], ["Si", 0.0858, 0.322, 0.8444], ["N", 0.5035, 0.8262, 0.6811], ["Si", 0.1864, 0.6857, 0.9431], ["N", 0.4555, 0.9006, 0.784], ["N", 0.65, 0.4146, 0.7825], ["Si", 0.5911, 0.2609, 0.764], ["N", 0.68, 0.8544, 0.9601], ["O", 0.8037, 0.6548, 0.6335], ["O", 0.1194, 0.5501, 0.9216], ["O", 0.1638, 0.8483, 0.6315], ["O", 0.2107, 0.9742, 0.6804], ["O", 0.9573, 0.4517, 0.6358], ["N", 0.8087, 0.5079, 0.6929], ["Si", 0.3345, 0.5168, 0.6473], ["Si", 0.507, 0.1574, 0.6502], ["Si", 0.9618, 0.9558, 0.8329], ["N", 0.8611, 0.345, 0.9116], ["Si", 0.3672, 0.4053, 0.7021], ["O", 0.1181, 0.2876, 0.9646], ["B", 0.7285, 0.7088, 0.6476], ["O", 0.5086, 0.5057, 0.8653], ["N", 0.0083, 0.7669, 0.7135], ["O", 0.8396, 0.1729, 0.6322], ["Si", 0.3937, 0.8491, 0.7483], ["Si", 0.5376, 0.3704, 0.951], ["O", 0.0387, 0.8574, 0.8376], ["N", 0.3233, 0.0738, 0.9197], ["Si", 0.1911, 0.846, 0.7024], ["N", 0.3059, 0.8232, 0.9209], ["B", 0.3817, 0.3853, 0.8571], ["Si", 0.7481, 0.0136, 0.9388], ["Si", 0.6137, 0.5357, 0.8947], ["Si", 0.1944, 0.0006, 0.6468], ["Si", 0.6225, 0.0256, 0.8769], ["B", 0.5837, 0.0226, 0.7714], ["N", 0.6155, 0.9905, 0.7396], ["N", 0.6763, 0.2891, 0.7321], ["N", 0.3025, 0.9316, 0.7336], ["N", 0.4377, 0.4589, 0.7807], ["N", 0.2257, 0.7228, 0.825], ["Si", 0.642, 0.3758, 0.7029], ["Si", 0.6613, 0.8452, 0.6701], ["Si", 0.3685, 0.5316, 0.8039], ["Si", 0.8215, 0.2997, 0.6499], ["N", 0.2589, 0.3338, 0.7334]]}, "structure_after_r2scan": {"lattice_angstrom": [[9.228, 5.328, 0.0], [-9.228, 5.328, 0.0], [0.0, 0.0, 45.857]], "sites_fractional": [["Si", 0.9939, 0.4886, 0.5999], ["Si", 0.1647, 0.8301, 0.5958], ["Si", 0.0114, 0.0066, 0.6002], ["Si", 0.1692, 0.3331, 0.5974], ["Si", 0.3346, 0.6657, 0.5964], ["Si", 0.3408, 0.1639, 0.5974], ["Si", 0.4974, 0.4982, 0.5973], ["Si", 0.6731, 0.8298, 0.5984], ["Si", 0.4967, 0.9917, 0.5981], ["Si", 0.6689, 0.3267, 0.5984], ["Si", 0.8296, 0.6617, 0.5974], ["Si", 0.8349, 0.1623, 0.5962], ["C", 0.1623, 0.6604, 0.5852], ["C", 0.3335, 0.9952, 0.5825], ["C", 0.1733, 0.1682, 0.5842], ["C", 0.3327, 0.4987, 0.5829], ["C", 0.5044, 0.8315, 0.5843], ["C", 0.5044, 0.3332, 0.585], ["C", 0.6653, 0.6623, 0.5833], ["C", 0.8393, 0.9983, 0.585], ["C", 0.6653, 0.16, 0.5837], ["C", 0.8337, 0.4965, 0.585], ["C", 0.9977, 0.8324, 0.5848], ["C", 0.0013, 0.3304, 0.5836], ["Si", 0.1649, 0.6646, 0.5431], ["Si", 0.3336, 0.9993, 0.5423], ["Si", 0.1677, 0.1668, 0.543], ["Si", 0.333, 0.4996, 0.5423], ["Si", 0.5014, 0.8336, 0.5429], ["Si", 0.501, 0.3333, 0.5431], ["Si", 0.666, 0.6658, 0.5426], ["Si", 0.835, 0.9996, 0.5432], ["Si", 0.6657, 0.1649, 0.5428], ["Si", 0.8333, 0.499, 0.5432], ["Si", 0.9991, 0.8339, 0.5431], ["Si", 0.0006, 0.3334, 0.5427], ["C", 0.1667, 0.5, 0.5291], ["C", 0.3333, 0.8333, 0.5291], ["C", 0.1667, 1.0, 0.5291], ["C", 0.3333, 0.3333, 0.5291], ["C", 0.5, 0.6667, 0.5291], ["C", 0.5, 0.1667, 0.5291], ["C", 0.6667, 0.5, 0.5291], ["C", 0.8333, 0.8333, 0.5291], ["C", 0.6667, 1.0, 0.5291], ["C", 0.8333, 0.3333, 0.5291], ["C", 0.0, 0.6667, 0.5291], ["C", 0.0, 0.1667, 0.5291], ["Si", 0.1667, 0.5, 0.4878], ["Si", 0.3333, 0.8333, 0.4878], ["Si", 0.1667, 1.0, 0.4878], ["Si", 0.3333, 0.3333, 0.4878], ["Si", 0.5, 0.6667, 0.4878], ["Si", 0.5, 0.1667, 0.4878], ["Si", 0.6667, 0.5, 0.4878], ["Si", 0.8333, 0.8333, 0.4878], ["Si", 0.6667, 1.0, 0.4878], ["Si", 0.8333, 0.3333, 0.4878], ["Si", 0.0, 0.6667, 0.4878], ["Si", 0.0, 0.1667, 0.4878], ["C", 0.1667, 0.6667, 0.474], ["C", 0.3333, 0.0, 0.474], ["C", 0.1667, 0.1667, 0.474], ["C", 0.3333, 0.5, 0.474], ["C", 0.5, 0.8333, 0.474], ["C", 0.5, 0.3333, 0.474], ["C", 0.6667, 0.6667, 0.474], ["C", 0.8333, 0.0, 0.474], ["C", 0.6667, 0.1667, 0.474], ["C", 0.8333, 0.5, 0.474], ["C", 0.0, 0.8333, 0.474], ["C", 0.0, 0.3333, 0.474], ["Si", 0.1667, 0.6667, 0.4329], ["Si", 0.3333, 0.0, 0.4329], ["Si", 0.1667, 0.1667, 0.4329], ["Si", 0.3333, 0.5, 0.4329], ["Si", 0.5, 0.8333, 0.4329], ["Si", 0.5, 0.3333, 0.4329], ["Si", 0.6667, 0.6667, 0.4329], ["Si", 0.8333, 0.0, 0.4329], ["Si", 0.6667, 0.1667, 0.4329], ["Si", 0.8333, 0.5, 0.4329], ["Si", 0.0, 0.8333, 0.4329], ["Si", 0.0, 0.3333, 0.4329], ["C", 1.0, 0.5, 0.4193], ["C", 0.1667, 0.8333, 0.4193], ["C", 0.0, 0.0, 0.4193], ["C", 0.1667, 0.3333, 0.4193], ["C", 0.3333, 0.6667, 0.4193], ["C", 0.3333, 0.1667, 0.4193], ["C", 0.5, 0.5, 0.4193], ["C", 0.6667, 0.8333, 0.4193], ["C", 0.5, 1.0, 0.4193], ["C", 0.6667, 0.3333, 0.4193], ["C", 0.8333, 0.6667, 0.4193], ["C", 0.8333, 0.1667, 0.4193], ["Si", 1.0, 0.5, 0.378], ["Si", 0.1667, 0.8333, 0.378], ["Si", 0.0, 0.0, 0.378], ["Si", 0.1667, 0.3333, 0.378], ["Si", 0.3333, 0.6667, 0.378], ["Si", 0.3333, 0.1667, 0.378], ["Si", 0.5, 0.5, 0.378], ["Si", 0.6667, 0.8333, 0.378], ["Si", 0.5, 1.0, 0.378], ["Si", 0.6667, 0.3333, 0.378], ["Si", 0.8333, 0.6667, 0.378], ["Si", 0.8333, 0.1667, 0.378], ["C", 0.1667, 0.6667, 0.3642], ["C", 0.3333, 0.0, 0.3642], ["C", 0.1667, 0.1667, 0.3642], ["C", 0.3333, 0.5, 0.3642], ["C", 0.5, 0.8333, 0.3642], ["C", 0.5, 0.3333, 0.3642], ["C", 0.6667, 0.6667, 0.3642], ["C", 0.8333, 0.0, 0.3642], ["C", 0.6667, 0.1667, 0.3642], ["C", 0.8333, 0.5, 0.3642], ["C", 0.0, 0.8333, 0.3642], ["C", 0.0, 0.3333, 0.3642], ["H", 0.1667, 0.6667, 0.3409], ["H", 0.3333, 0.0, 0.3409], ["H", 0.1667, 0.1667, 0.3409], ["H", 0.3333, 0.5, 0.3409], ["H", 0.5, 0.8333, 0.3409], ["H", 0.5, 0.3333, 0.3409], ["H", 0.6667, 0.6667, 0.3409], ["H", 0.8333, 0.0, 0.3409], ["H", 0.6667, 0.1667, 0.3409], ["H", 0.8333, 0.5, 0.3409], ["H", 0.0, 0.8333, 0.3409], ["H", 0.0, 0.3333, 0.3409], ["Si", 0.9934, 0.4933, 0.0014], ["Si", 0.1567, 0.821, 1.0], ["Si", 0.0091, 0.0012, 0.9987], ["Si", 0.1574, 0.3253, 0.9993], ["Si", 0.3348, 0.674, 0.9997], ["Si", 0.3421, 0.1742, 0.0007], ["Si", 0.5027, 0.5057, 0.0011], ["Si", 0.67, 0.8422, 0.9991], ["Si", 0.4918, 0.0033, 0.9989], ["Si", 0.6702, 0.3382, 0.0007], ["Si", 0.831, 0.671, 0.9989], ["Si", 0.8243, 0.1633, 0.9995], ["C", 0.1635, 0.6606, 0.0143], ["C", 0.3254, 0.997, 0.0133], ["C", 0.1707, 0.1683, 0.0135], ["C", 0.3291, 0.4997, 0.0113], ["C", 0.5027, 0.8404, 0.0129], ["C", 0.5045, 0.3403, 0.015], ["C", 0.6669, 0.6741, 0.0138], ["C", 0.8386, 0.0038, 0.0121], ["C", 0.6612, 0.1671, 0.0138], ["C", 0.8336, 0.5055, 0.0139], ["C", 0.9978, 0.8328, 0.0137], ["C", 0.9944, 0.3282, 0.0141], ["Si", 0.1659, 0.6652, 0.0551], ["Si", 0.3314, 0.9991, 0.0546], ["Si", 0.1672, 0.1664, 0.0547], ["Si", 0.3319, 0.4995, 0.0541], ["Si", 0.5009, 0.835, 0.0545], ["Si", 0.5012, 0.3346, 0.0555], ["Si", 0.6672, 0.6685, 0.0549], ["Si", 0.8346, 0.0007, 0.0543], ["Si", 0.6652, 0.1664, 0.0549], ["Si", 0.8333, 0.5016, 0.055], ["Si", 0.9995, 0.8333, 0.0548], ["Si", 0.9988, 0.3318, 0.055], ["C", 0.1667, 0.5, 0.0685], ["C", 0.3333, 0.8333, 0.0685], ["C", 0.1667, 1.0, 0.0685], ["C", 0.3333, 0.3333, 0.0685], ["C", 0.5, 0.6667, 0.0685], ["C", 0.5, 0.1667, 0.0685], ["C", 0.6667, 0.5, 0.0685], ["C", 0.8333, 0.8333, 0.0685], ["C", 0.6667, 1.0, 0.0685], ["C", 0.8333, 0.3333, 0.0685], ["C", 0.0, 0.6667, 0.0685], ["C", 0.0, 0.1667, 0.0685], ["Si", 0.1667, 0.5, 0.1098], ["Si", 0.3333, 0.8333, 0.1098], ["Si", 0.1667, 1.0, 0.1098], ["Si", 0.3333, 0.3333, 0.1098], ["Si", 0.5, 0.6667, 0.1098], ["Si", 0.5, 0.1667, 0.1098], ["Si", 0.6667, 0.5, 0.1098], ["Si", 0.8333, 0.8333, 0.1098], ["Si", 0.6667, 1.0, 0.1098], ["Si", 0.8333, 0.3333, 0.1098], ["Si", 0.0, 0.6667, 0.1098], ["Si", 0.0, 0.1667, 0.1098], ["C", 0.1667, 0.6667, 0.1236], ["C", 0.3333, 0.0, 0.1236], ["C", 0.1667, 0.1667, 0.1236], ["C", 0.3333, 0.5, 0.1236], ["C", 0.5, 0.8333, 0.1236], ["C", 0.5, 0.3333, 0.1236], ["C", 0.6667, 0.6667, 0.1236], ["C", 0.8333, 0.0, 0.1236], ["C", 0.6667, 0.1667, 0.1236], ["C", 0.8333, 0.5, 0.1236], ["C", 0.0, 0.8333, 0.1236], ["C", 0.0, 0.3333, 0.1236], ["Si", 0.1667, 0.6667, 0.1647], ["Si", 0.3333, 0.0, 0.1647], ["Si", 0.1667, 0.1667, 0.1647], ["Si", 0.3333, 0.5, 0.1647], ["Si", 0.5, 0.8333, 0.1647], ["Si", 0.5, 0.3333, 0.1647], ["Si", 0.6667, 0.6667, 0.1647], ["Si", 0.8333, 0.0, 0.1647], ["Si", 0.6667, 0.1667, 0.1647], ["Si", 0.8333, 0.5, 0.1647], ["Si", 0.0, 0.8333, 0.1647], ["Si", 0.0, 0.3333, 0.1647], ["C", 1.0, 0.5, 0.1783], ["C", 0.1667, 0.8333, 0.1783], ["C", 0.0, 0.0, 0.1783], ["C", 0.1667, 0.3333, 0.1783], ["C", 0.3333, 0.6667, 0.1783], ["C", 0.3333, 0.1667, 0.1783], ["C", 0.5, 0.5, 0.1783], ["C", 0.6667, 0.8333, 0.1783], ["C", 0.5, 1.0, 0.1783], ["C", 0.6667, 0.3333, 0.1783], ["C", 0.8333, 0.6667, 0.1783], ["C", 0.8333, 0.1667, 0.1783], ["Si", 1.0, 0.5, 0.2196], ["Si", 0.1667, 0.8333, 0.2196], ["Si", 0.0, 0.0, 0.2196], ["Si", 0.1667, 0.3333, 0.2196], ["Si", 0.3333, 0.6667, 0.2196], ["Si", 0.3333, 0.1667, 0.2196], ["Si", 0.5, 0.5, 0.2196], ["Si", 0.6667, 0.8333, 0.2196], ["Si", 0.5, 1.0, 0.2196], ["Si", 0.6667, 0.3333, 0.2196], ["Si", 0.8333, 0.6667, 0.2196], ["Si", 0.8333, 0.1667, 0.2196], ["C", 0.1667, 0.6667, 0.2334], ["C", 0.3333, 0.0, 0.2334], ["C", 0.1667, 0.1667, 0.2334], ["C", 0.3333, 0.5, 0.2334], ["C", 0.5, 0.8333, 0.2334], ["C", 0.5, 0.3333, 0.2334], ["C", 0.6667, 0.6667, 0.2334], ["C", 0.8333, 0.0, 0.2334], ["C", 0.6667, 0.1667, 0.2334], ["C", 0.8333, 0.5, 0.2334], ["C", 0.0, 0.8333, 0.2334], ["C", 0.0, 0.3333, 0.2334], ["H", 0.1667, 0.6667, 0.2567], ["H", 0.3333, 0.0, 0.2567], ["H", 0.1667, 0.1667, 0.2567], ["H", 0.3333, 0.5, 0.2567], ["H", 0.5, 0.8333, 0.2567], ["H", 0.5, 0.3333, 0.2567], ["H", 0.6667, 0.6667, 0.2567], ["H", 0.8333, 0.0, 0.2567], ["H", 0.6667, 0.1667, 0.2567], ["H", 0.8333, 0.5, 0.2567], ["H", 0.0, 0.8333, 0.2567], ["H", 0.0, 0.3333, 0.2567], ["N", 0.0314, 0.8056, 0.9099], ["N", 0.7875, 0.4265, 0.8314], ["N", 0.07, 0.1347, 0.8353], ["N", 0.6833, 0.5901, 0.8091], ["Si", 0.0765, 0.1519, 0.9407], ["N", 0.6966, 0.8132, 0.6351], ["Si", 0.1345, 0.2062, 0.6588], ["N", 0.7899, 0.1557, 0.9618], ["N", 0.0388, 0.9958, 0.9603], ["O", 0.8735, 0.9267, 0.7365], ["B", 0.5856, 0.4849, 0.7881], ["Si", 0.6745, 0.7459, 0.8115], ["N", 0.0157, 0.393, 0.823], ["N", 0.6952, 0.6961, 0.6779], ["Si", 0.0195, 0.4786, 0.8935], ["Si", 0.1221, 0.5595, 0.8028], ["Si", 0.4214, 0.8029, 0.8194], ["O", 0.2092, 0.1958, 0.7898], ["Si", 0.3488, 0.2257, 0.9052], ["N", 0.341, 0.6647, 0.6336], ["N", 0.1559, 0.0391, 0.7335], ["N", 0.0571, 0.3476, 0.8786], ["B", 0.6331, 0.6198, 0.704], ["O", 0.6396, 0.1433, 0.783], ["N", 0.5366, 0.5162, 0.9641], ["B", 0.9097, 0.6225, 0.7046], ["N", 0.268, 0.913, 0.8678], ["B", 0.3926, 0.8543, 0.9475], ["N", 0.4523, 0.9961, 0.9607], ["N", 0.5451, 0.1873, 0.6871], ["Si", 0.9974, 0.8215, 0.9471], ["N", 0.9199, 0.0964, 0.9202], ["B", 0.1945, 0.2216, 0.8173], ["O", 0.4756, 0.5021, 0.633], ["N", 0.3456, 0.6774, 0.7361], ["O", 0.6275, 0.6619, 0.9141], ["N", 0.5513, 0.4595, 0.7076], ["Si", 0.9983, 0.8801, 0.7412], ["O", 0.6244, 0.7014, 0.7269], ["N", 0.395, 0.2025, 0.9645], ["N", 0.0653, 0.0408, 0.6382], ["Si", 0.9055, 0.2118, 0.8959], ["Si", 0.2303, 0.9009, 0.9041], ["N", 0.0139, 0.5899, 0.7827], ["N", 0.3554, 0.1432, 0.6347], ["Si", 0.6639, 0.6829, 0.9488], ["N", 0.1862, 0.3499, 0.6354], ["N", 0.0269, 0.6256, 0.8743], ["N", 0.9895, 0.8229, 0.7755], ["N", 0.4876, 0.6831, 0.8186], ["B", 0.8866, 0.3937, 0.8272], ["Si", 0.331, 0.2878, 0.7638], ["B", 0.7279, 0.4773, 0.8102], ["O", 0.2076, 0.2295, 0.9173], ["N", 0.7934, 0.874, 0.8336], ["O", 0.6402, 0.967, 0.9105], ["N", 0.6848, 0.35, 0.9621], ["Si", 0.1387, 0.7653, 0.8491], ["Si", 0.3562, 0.6789, 0.7006], ["N", 0.6679, 0.2914, 0.636], ["O", 0.5239, 0.0907, 0.8807], ["N", 0.3365, 0.7121, 0.9633], ["N", 0.4065, 0.178, 0.7577], ["Si", 0.3867, 0.8154, 0.6556], ["Si", 0.657, 0.1458, 0.7086], ["B", 0.392, 0.0824, 0.9481], ["B", 0.2974, 0.049, 0.7423], ["B", 0.9401, 0.6756, 0.8917], ["O", 0.3368, 0.2438, 0.8698], ["N", 0.3447, 0.5253, 0.6846], ["O", 0.2358, 0.5181, 0.7887], ["B", 0.4205, 0.9759, 0.8641], ["O", 0.7894, 0.9765, 0.6873], ["N", 0.2492, 0.7415, 0.6828], ["N", 0.5003, 0.9151, 0.8493], ["O", 0.7958, 0.1235, 0.8686], ["N", 0.8273, 0.6978, 0.9603], ["B", 0.8755, 0.1217, 0.687], ["N", 0.0269, 0.1762, 0.6898], ["O", 0.7908, 0.5884, 0.8906], ["N", 0.2757, 0.2408, 0.6825], ["N", 0.2815, 0.3753, 0.8327], ["N", 0.4802, 0.9805, 0.637], ["N", 0.8042, 0.2078, 0.6845], ["B", 0.0037, 0.707, 0.7791], ["Si", 0.7016, 0.8543, 0.7446], ["Si", 0.8233, 0.326, 0.9484], ["N", 0.5194, 0.3673, 0.914], ["N", 0.1111, 0.7692, 0.9634], ["O", 0.966, 0.457, 0.9661], ["Si", 0.1565, 0.1731, 0.7123], ["O", 0.688, 0.8185, 0.7788], ["Si", 0.085, 0.3075, 0.8444], ["N", 0.5064, 0.8196, 0.6813], ["Si", 0.1874, 0.6791, 0.9431], ["N", 0.4579, 0.8858, 0.7847], ["N", 0.6516, 0.3993, 0.7838], ["Si", 0.5938, 0.2474, 0.7647], ["N", 0.6798, 0.8479, 0.96], ["O", 0.8061, 0.6503, 0.6331], ["O", 0.1216, 0.5427, 0.9217], ["O", 0.164, 0.8445, 0.6314], ["O", 0.2113, 0.9644, 0.6807], ["O", 0.9576, 0.4476, 0.6355], ["N", 0.8127, 0.4997, 0.694], ["Si", 0.3363, 0.5114, 0.6474], ["Si", 0.5081, 0.1514, 0.6503], ["Si", 0.9651, 0.941, 0.8318], ["N", 0.8633, 0.3366, 0.9116], ["Si", 0.3699, 0.3978, 0.7023], ["O", 0.12, 0.2826, 0.9645], ["B", 0.7319, 0.7044, 0.6475], ["O", 0.5089, 0.4963, 0.8657], ["N", 0.0119, 0.7573, 0.7153], ["O", 0.8427, 0.1698, 0.6319], ["Si", 0.4, 0.8386, 0.7484], ["Si", 0.5384, 0.3644, 0.951], ["O", 0.042, 0.8439, 0.8382], ["N", 0.3253, 0.0668, 0.9195], ["Si", 0.1942, 0.8381, 0.7031], ["N", 0.3073, 0.8161, 0.9211], ["B", 0.3829, 0.3753, 0.8572], ["Si", 0.7504, 0.0074, 0.9389], ["Si", 0.6161, 0.5276, 0.8946], ["Si", 0.1952, 0.9952, 0.6473], ["Si", 0.6269, 0.0159, 0.8765], ["B", 0.5867, 0.0082, 0.7725], ["N", 0.6159, 0.9735, 0.741], ["N", 0.6788, 0.2773, 0.7326], ["N", 0.3087, 0.9235, 0.7339], ["N", 0.4427, 0.4491, 0.7811], ["N", 0.2292, 0.7092, 0.8258], ["Si", 0.645, 0.3681, 0.7039], ["Si", 0.665, 0.8385, 0.6707], ["Si", 0.3711, 0.5199, 0.8043], ["Si", 0.8234, 0.2949, 0.6498], ["N", 0.2637, 0.3239, 0.7336]]}, "definitions": "The barrier for holes is the channel's valence edge less the insulator's, and that for electrons is the insulator's conduction edge less the channel's. By our own rule, the glass's valence edge passes over one filled level for every 20 anions, which in oxides usually puts it 0.2 to 0.7 eV under the highest, and with nitrogen can put it further. Its conduction edge passes over up to as many empty levels that are spread over fewer than ten atoms.", "run_times": ["r²SCAN and HSE06 on the channel's crystal (8 atoms): 8 s on 16 vCPUs (Intel Xeon).", "melt, quench and vibrations of the glass with PET-MAD, 6 runs (135 atoms): 1,531 to 3,110 s each on 4 vCPUs (AMD EPYC, Intel Xeon).", "r²SCAN relaxation of the glass in the DFT code, with no result, 2 runs: 407 to 924 s each on 16 vCPUs (Intel Xeon).", "r²SCAN relaxation of the glass in the DFT code, 4 runs (135 atoms): 185 to 404 s each on 16 vCPUs (Intel Xeon).", "levels of the glass in the DFT code, once with HSE06 and twice with dielectric-dependent PBE0, 4 runs (135 atoms): 255 to 392 s each on 16 vCPUs (Intel Xeon).", "melt and quench of the insulator on the channel with PET-MAD, 10 runs (305 atoms): 1,459 to 2,209 s each on 16 vCPUs (AMD EPYC).", "r²SCAN relaxation of the stack in the DFT code, 10 runs (401 atoms): 203 to 559 s each on 16 vCPUs (Intel Xeon)."]}